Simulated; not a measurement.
{"formula": "Ca3Y", "space_group": "R-3m", "property": "electric field gradients and quadrupole couplings", "method": {"name": "r²SCAN", "program": "dft", "known_error": "In our tests on 74 crystals, none a known magnet or with a U, 83 quadrupole couplings lay typically 10% from the measured ones, but small ones can be far off, and in four salts with nearly degenerate d orbitals Fe's Mössbauer splittings were mostly 1.6 to 3 times too large."}, "notes": ["The gradients are for atoms at rest. Vzz is the tensor's principal value of largest size. A coupling is the size of eQVzz/h, for the isotope's tabulated quadrupole moment Q (Stone, IAEA, INDC(NDS)-0833, 2021). A site's number counts its element's sites in the structure's order.", "The gradients are those of the magnetic state, whose order, uneven filling of the orbitals or slight distortion can give a site a gradient or an asymmetry that the structure's symmetry forbids. Where it makes a site's atoms differ, the largest is given. An NQR line leaves out the hyperfine field of that order, which would split it.", "The remaining notes are on the crystal's structure and ground state.", "r²SCAN can give a metal moments that are too large, or that the real one lacks, and can choose the wrong order."], "caution": "Some of these results are doubtful; see the notes after them.", "values": {"sites": {"Ca1": {"Vzz_1e21_V_per_m2": -0.35, "asymmetry": 0.0, "Vzz_axis": "along c", "isotope": "43Ca", "quadrupole_coupling_size_MHz": 0.341, "highest_NQR_line_MHz": 0.073}, "Ca2": {"Vzz_1e21_V_per_m2": -0.78, "asymmetry": 0.0, "Vzz_axis": "along c", "isotope": "43Ca", "quadrupole_coupling_size_MHz": 0.766, "highest_NQR_line_MHz": 0.164}, "Y": {"Vzz_1e21_V_per_m2": 3.03, "asymmetry": 0.0}}}, "structure": {"cell": {"a": 3.821, "c": 38.22}, "sites": [["Ca", "3a", 0, 0, 0], ["Ca", "6c", 0, 0, 0.2467], ["Y", "3b", 0, 0, 0.5]], "relaxed_in": "r²SCAN", "starting_structure": "a calculated one from the Alexandria database"}, "ground_state": {"method": "r²SCAN", "program": "dft", "energy_above_hull_meV_per_atom": 65, "magnetic_order": "antiferromagnetic"}, "notes_on_the_results": {"notes": ["At Y, a coarser mesh of k-points may change the gradient by up to a quarter, or by 0.04 × 10²¹ V/m² where it is small.", "The remaining notes are on the crystal's structure and ground state.", "Another structure of this formula, one from Alexandria in space group P4/nmm, lies 29 meV per atom below the crystal."]}, "run_times": {"this_property": ["r²SCAN single point with electric field gradients, 2 runs (8 atoms, spin-polarised): 21 s (578 k-points) and 58 s (1,323 k-points) on 16 vCPUs."]}}